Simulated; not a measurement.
{"material": "amorphous Y₀.₈La₀.₂O₁.₅ on GaN", "family": "amorphous insulators on GaN and silicon carbide", "design": {"channel": "GaN", "host": "Y", "guest": "La", "share": 0.2, "nitrogen": 0}, "what": "one periodic stack of amorphous Y₀.₈La₀.₂O₁.₅ and GaN(0001), with two interfaces", "formula": "Ga120La8Y32H18N120O69", "method": "Quenched from the melt with the learned potential PET-MAD, and partly relaxed in r²SCAN with the channel's inner planes held. The barriers use this stack's line-up, HSE06 edges for the channel, and dielectric-dependent PBE0 edges for the vibrating glass. The channel is two mirrored halves, whose backs are capped with hydrogen and face each other across a gap.", "check_against_measurements": {"summary": "Barriers for holes were compared with 18 photoemission values from three groups, mostly of simple oxides on GaN. A change of insulator within one group's values was 0.63 eV off, against 1.03 eV for predicting no change, but among the metal oxides alone it was hardly better than predicting no change. Barriers for electrons failed the same check (1.6 eV off, no better than no change), and oxynitrides, the interface's own dipole and the other properties are unchecked.", "properties": {"barrier for holes": {"bar": "missed, with an error in a change of 0.63 eV, where 0.5 was allowed and predicting no change gives 1.03", "least_change_taken_as_resolved": "0.65 eV"}}, "failed": {"barrier for electrons": "an error in a change of 1.63 eV, against a bar of 0.50 and 1.60 for predicting no change"}}, "known_limit": "Against 12 measured cases on GaN and SiC, ten of this method's conduction edges were within about 0.8 eV, as often high as low. MgO's was about 3 eV too low, and that of an oxide of Al and Ti 1.5 eV too high. So a change in the barrier for electrons between insulators was no better than predicting none.", "caveats": ["By our own rule, a cell is partly crystallised if its cations' strongest Bragg peak is over half a perfect crystal's. Glassy ones have 0.15 to 0.4 of it, and some lie between.", "The hybrid's gaps of these glasses can miss those of real films by about 2 eV either way. Silica's is 9.9 eV against a measured 8.9 (Afanas'ev and Stesmans, 2000), and MgO's barriers on GaN are 2.3 eV for holes and 0.1 for electrons, against a measured 1.2 and 2.8 (Supardan and colleagues, 2019)."], "quench_ps": 13.8, "partly_crystallised": false, "strongest_bragg_peak_of_the_cations": 0.499, "barriers_ev": {"electrons": 1.869, "holes": 0.398}, "r2scan_gap_at_one_k_point_ev": 2.061, "largest_force_left_ev_angstrom": 0.123, "structure_from_learned_potential": {"lattice_angstrom": [[9.567, 5.524, 0.0], [-9.567, 5.524, 0.0], [0.0, 0.0, 45.979]], "sites_fractional": [["Ga", 0.9863, 0.4933, 0.6107], ["Ga", 0.1606, 0.8232, 0.6112], ["Ga", 0.0001, 0.002, 0.6126], ["Ga", 0.1681, 0.3334, 0.6108], ["Ga", 0.3256, 0.6605, 0.6124], ["Ga", 0.3281, 0.1617, 0.6122], ["Ga", 0.499, 0.4972, 0.6118], ["Ga", 0.6679, 0.8361, 0.6117], ["Ga", 0.4956, 0.996, 0.601], ["Ga", 0.6549, 0.3188, 0.6119], ["Ga", 0.8304, 0.663, 0.6015], ["Ga", 0.8329, 0.1646, 0.6108], ["N", 0.1599, 0.6584, 0.5964], ["N", 0.3266, 0.9941, 0.5964], ["N", 0.1646, 0.1639, 0.5965], ["N", 0.335, 0.5009, 0.5968], ["N", 0.4962, 0.8275, 0.5969], ["N", 0.4944, 0.3284, 0.597], ["N", 0.6638, 0.6671, 0.5966], ["N", 0.8329, 0.998, 0.5965], ["N", 0.6655, 0.1617, 0.595], ["N", 0.819, 0.4899, 0.5951], ["N", 0.9984, 0.8327, 0.5966], ["N", 0.9982, 0.3323, 0.5969], ["Ga", 0.1661, 0.6652, 0.5543], ["Ga", 0.3303, 0.0, 0.5531], ["Ga", 0.1664, 0.1667, 0.5543], ["Ga", 0.3332, 0.4998, 0.5544], ["Ga", 0.4993, 0.8299, 0.5533], ["Ga", 0.4992, 0.3328, 0.5546], ["Ga", 0.6639, 0.6664, 0.5532], ["Ga", 0.8339, 0.0, 0.5543], ["Ga", 0.6691, 0.1684, 0.5526], ["Ga", 0.832, 0.4968, 0.5527], ["Ga", 0.002, 0.836, 0.5533], ["Ga", 0.0005, 0.3333, 0.5543], ["N", 0.0, 0.5, 0.5398], ["N", 0.1667, 0.8333, 0.5398], ["N", 0.0, 0.0, 0.5398], ["N", 0.1667, 0.3333, 0.5398], ["N", 0.3333, 0.6667, 0.5398], ["N", 0.3333, 0.1667, 0.5398], ["N", 0.5, 0.5, 0.5398], ["N", 0.6667, 0.8333, 0.5398], ["N", 0.5, 0.0, 0.5398], ["N", 0.6667, 0.3333, 0.5398], ["N", 0.8333, 0.6667, 0.5398], ["N", 0.8333, 0.1667, 0.5398], ["Ga", 0.0, 0.5, 0.4973], ["Ga", 0.1667, 0.8333, 0.4973], ["Ga", 0.0, 0.0, 0.4973], ["Ga", 0.1667, 0.3333, 0.4973], ["Ga", 0.3333, 0.6667, 0.4973], ["Ga", 0.3333, 0.1667, 0.4973], ["Ga", 0.5, 0.5, 0.4973], ["Ga", 0.6667, 0.8333, 0.4973], ["Ga", 0.5, 0.0, 0.4973], ["Ga", 0.6667, 0.3333, 0.4973], ["Ga", 0.8333, 0.6667, 0.4973], ["Ga", 0.8333, 0.1667, 0.4973], ["N", 0.1667, 0.6667, 0.4833], ["N", 0.3333, 1.0, 0.4833], ["N", 0.1667, 0.1667, 0.4833], ["N", 0.3333, 0.5, 0.4833], ["N", 0.5, 0.8333, 0.4833], ["N", 0.5, 0.3333, 0.4833], ["N", 0.6667, 0.6667, 0.4833], ["N", 0.8333, 1.0, 0.4833], ["N", 0.6667, 0.1667, 0.4833], ["N", 0.8333, 0.5, 0.4833], ["N", 0.0, 0.8333, 0.4833], ["N", 1.0, 0.3333, 0.4833], ["Ga", 0.1667, 0.6667, 0.4408], ["Ga", 0.3333, 1.0, 0.4408], ["Ga", 0.1667, 0.1667, 0.4408], ["Ga", 0.3333, 0.5, 0.4408], ["Ga", 0.5, 0.8333, 0.4408], ["Ga", 0.5, 0.3333, 0.4408], ["Ga", 0.6667, 0.6667, 0.4408], ["Ga", 0.8333, 1.0, 0.4408], ["Ga", 0.6667, 0.1667, 0.4408], ["Ga", 0.8333, 0.5, 0.4408], ["Ga", 0.0, 0.8333, 0.4408], ["Ga", 1.0, 0.3333, 0.4408], ["N", 0.0, 0.5, 0.4268], ["N", 0.1667, 0.8333, 0.4268], ["N", 0.0, 0.0, 0.4268], ["N", 0.1667, 0.3333, 0.4268], ["N", 0.3333, 0.6667, 0.4268], ["N", 0.3333, 0.1667, 0.4268], ["N", 0.5, 0.5, 0.4268], ["N", 0.6667, 0.8333, 0.4268], ["N", 0.5, 0.0, 0.4268], ["N", 0.6667, 0.3333, 0.4268], ["N", 0.8333, 0.6667, 0.4268], ["N", 0.8333, 0.1667, 0.4268], ["Ga", 0.0, 0.5, 0.3843], ["Ga", 0.1667, 0.8333, 0.3843], ["Ga", 0.0, 0.0, 0.3843], ["Ga", 0.1667, 0.3333, 0.3843], ["Ga", 0.3333, 0.6667, 0.3843], ["Ga", 0.3333, 0.1667, 0.3843], ["Ga", 0.5, 0.5, 0.3843], ["Ga", 0.6667, 0.8333, 0.3843], ["Ga", 0.5, 0.0, 0.3843], ["Ga", 0.6667, 0.3333, 0.3843], ["Ga", 0.8333, 0.6667, 0.3843], ["Ga", 0.8333, 0.1667, 0.3843], ["N", 0.1667, 0.6667, 0.3704], ["N", 0.3333, 1.0, 0.3704], ["N", 0.1667, 0.1667, 0.3704], ["N", 0.3333, 0.5, 0.3704], ["N", 0.5, 0.8333, 0.3704], ["N", 0.5, 0.3333, 0.3704], ["N", 0.6667, 0.6667, 0.3704], ["N", 0.8333, 1.0, 0.3704], ["N", 0.6667, 0.1667, 0.3704], ["N", 0.8333, 0.5, 0.3704], ["N", 0.0, 0.8333, 0.3704], ["N", 1.0, 0.3333, 0.3704], ["H", 0.3333, 1.0, 0.3482], ["H", 0.1667, 0.1667, 0.3482], ["H", 0.3333, 0.5, 0.3482], ["H", 0.5, 0.8333, 0.3482], ["H", 0.6667, 0.6667, 0.3482], ["H", 0.6667, 0.1667, 0.3482], ["H", 0.8333, 0.5, 0.3482], ["H", 0.0, 0.8333, 0.3482], ["H", 1.0, 0.3333, 0.3482], ["Ga", 0.0119, 0.5049, 0.9993], ["Ga", 0.1706, 0.8439, 0.0002], ["Ga", 0.9995, 0.9955, 0.9977], ["Ga", 0.1665, 0.3253, 0.999], ["Ga", 0.3368, 0.6744, 0.9969], ["Ga", 0.3482, 0.1703, 0.0016], ["Ga", 0.5005, 0.5009, 0.008], ["Ga", 0.6704, 0.8325, 0.9973], ["Ga", 0.5039, 0.9981, 0.0009], ["Ga", 0.6743, 0.3346, 0.9992], ["Ga", 0.8293, 0.657, 0.9977], ["Ga", 0.8343, 0.1669, 0.0087], ["N", 0.1734, 0.6749, 0.0133], ["N", 0.3412, 0.0025, 0.0155], ["N", 0.1706, 0.1612, 0.0131], ["N", 0.3306, 0.5001, 0.0124], ["N", 0.505, 0.8301, 0.0136], ["N", 0.5116, 0.3402, 0.0158], ["N", 0.6694, 0.6678, 0.0139], ["N", 0.835, 0.9988, 0.0136], ["N", 0.6684, 0.168, 0.0155], ["N", 0.8416, 0.4996, 0.0135], ["N", 0.9931, 0.8278, 0.013], ["N", 0.0049, 0.3335, 0.0143], ["Ga", 0.1681, 0.6686, 0.0558], ["Ga", 0.3339, 0.9996, 0.0571], ["Ga", 0.1667, 0.1651, 0.0558], ["Ga", 0.3311, 0.5007, 0.0566], ["Ga", 0.5005, 0.8323, 0.0558], ["Ga", 0.5015, 0.3326, 0.058], ["Ga", 0.6696, 0.6691, 0.0569], ["Ga", 0.8336, 0.9974, 0.0569], ["Ga", 0.6647, 0.1668, 0.0578], ["Ga", 0.8346, 0.5005, 0.0558], ["Ga", 0.999, 0.8323, 0.0556], ["Ga", 0.0023, 0.3357, 0.0574], ["N", 0.0, 0.5, 0.0704], ["N", 0.1667, 0.8333, 0.0704], ["N", 0.0, 0.0, 0.0704], ["N", 0.1667, 0.3333, 0.0704], ["N", 0.3333, 0.6667, 0.0704], ["N", 0.3333, 0.1667, 0.0704], ["N", 0.5, 0.5, 0.0704], ["N", 0.6667, 0.8333, 0.0704], ["N", 0.5, 0.0, 0.0704], ["N", 0.6667, 0.3333, 0.0704], ["N", 0.8333, 0.6667, 0.0704], ["N", 0.8333, 0.1667, 0.0704], ["Ga", 0.0, 0.5, 0.113], ["Ga", 0.1667, 0.8333, 0.113], ["Ga", 0.0, 0.0, 0.113], ["Ga", 0.1667, 0.3333, 0.113], ["Ga", 0.3333, 0.6667, 0.113], ["Ga", 0.3333, 0.1667, 0.113], ["Ga", 0.5, 0.5, 0.113], ["Ga", 0.6667, 0.8333, 0.113], ["Ga", 0.5, 0.0, 0.113], ["Ga", 0.6667, 0.3333, 0.113], ["Ga", 0.8333, 0.6667, 0.113], ["Ga", 0.8333, 0.1667, 0.113], ["N", 0.1667, 0.6667, 0.1269], ["N", 0.3333, 1.0, 0.1269], ["N", 0.1667, 0.1667, 0.1269], ["N", 0.3333, 0.5, 0.1269], ["N", 0.5, 0.8333, 0.1269], ["N", 0.5, 0.3333, 0.1269], ["N", 0.6667, 0.6667, 0.1269], ["N", 0.8333, 1.0, 0.1269], ["N", 0.6667, 0.1667, 0.1269], ["N", 0.8333, 0.5, 0.1269], ["N", 0.0, 0.8333, 0.1269], ["N", 1.0, 0.3333, 0.1269], ["Ga", 0.1667, 0.6667, 0.1695], ["Ga", 0.3333, 1.0, 0.1695], ["Ga", 0.1667, 0.1667, 0.1695], ["Ga", 0.3333, 0.5, 0.1695], ["Ga", 0.5, 0.8333, 0.1695], ["Ga", 0.5, 0.3333, 0.1695], ["Ga", 0.6667, 0.6667, 0.1695], ["Ga", 0.8333, 1.0, 0.1695], ["Ga", 0.6667, 0.1667, 0.1695], ["Ga", 0.8333, 0.5, 0.1695], ["Ga", 0.0, 0.8333, 0.1695], ["Ga", 1.0, 0.3333, 0.1695], ["N", 0.0, 0.5, 0.1834], ["N", 0.1667, 0.8333, 0.1834], ["N", 0.0, 0.0, 0.1834], ["N", 0.1667, 0.3333, 0.1834], ["N", 0.3333, 0.6667, 0.1834], ["N", 0.3333, 0.1667, 0.1834], ["N", 0.5, 0.5, 0.1834], ["N", 0.6667, 0.8333, 0.1834], ["N", 0.5, 0.0, 0.1834], ["N", 0.6667, 0.3333, 0.1834], ["N", 0.8333, 0.6667, 0.1834], ["N", 0.8333, 0.1667, 0.1834], ["Ga", 0.0, 0.5, 0.2259], ["Ga", 0.1667, 0.8333, 0.2259], ["Ga", 0.0, 0.0, 0.2259], ["Ga", 0.1667, 0.3333, 0.2259], ["Ga", 0.3333, 0.6667, 0.2259], ["Ga", 0.3333, 0.1667, 0.2259], ["Ga", 0.5, 0.5, 0.2259], ["Ga", 0.6667, 0.8333, 0.2259], ["Ga", 0.5, 0.0, 0.2259], ["Ga", 0.6667, 0.3333, 0.2259], ["Ga", 0.8333, 0.6667, 0.2259], ["Ga", 0.8333, 0.1667, 0.2259], ["N", 0.1667, 0.6667, 0.2399], ["N", 0.3333, 1.0, 0.2399], ["N", 0.1667, 0.1667, 0.2399], ["N", 0.3333, 0.5, 0.2399], ["N", 0.5, 0.8333, 0.2399], ["N", 0.5, 0.3333, 0.2399], ["N", 0.6667, 0.6667, 0.2399], ["N", 0.8333, 1.0, 0.2399], ["N", 0.6667, 0.1667, 0.2399], ["N", 0.8333, 0.5, 0.2399], ["N", 0.0, 0.8333, 0.2399], ["N", 1.0, 0.3333, 0.2399], ["H", 0.3333, 1.0, 0.2621], ["H", 0.1667, 0.1667, 0.2621], ["H", 0.3333, 0.5, 0.2621], ["H", 0.5, 0.8333, 0.2621], ["H", 0.6667, 0.6667, 0.2621], ["H", 0.6667, 0.1667, 0.2621], ["H", 0.8333, 0.5, 0.2621], ["H", 0.0, 0.8333, 0.2621], ["H", 1.0, 0.3333, 0.2621], ["Y", 0.0057, 0.2112, 0.6781], ["Y", 0.8942, 0.3677, 0.7366], ["O", 0.4155, 0.2364, 0.9088], ["O", 0.3908, 0.9159, 0.9072], ["O", 0.6042, 0.0457, 0.8511], ["O", 0.2754, 0.5772, 0.8843], ["Y", 0.2072, 0.4184, 0.737], ["O", 0.5553, 0.7995, 0.8866], ["O", 0.6939, 0.3519, 0.9043], ["O", 0.9292, 0.6606, 0.793], ["La", 0.5038, 0.0299, 0.8071], ["O", 0.1761, 0.7679, 0.7091], ["O", 0.8239, 0.157, 0.6503], ["Y", 0.9567, 0.211, 0.8019], ["O", 0.1563, 0.4473, 0.8194], ["Y", 0.2075, 0.1353, 0.9404], ["O", 0.6261, 0.2649, 0.65], ["O", 0.0004, 0.0048, 0.6524], ["O", 0.2132, 0.6023, 0.7613], ["Y", 0.1121, 0.6038, 0.6767], ["Y", 0.3527, 0.3253, 0.6776], ["O", 0.5087, 0.3469, 0.7104], ["Y", 0.7639, 0.2562, 0.8711], ["Y", 0.5363, 0.2047, 0.7385], ["Y", 0.6925, 0.9326, 0.7475], ["O", 0.664, 0.8404, 0.6517], ["O", 0.3483, 0.4096, 0.77], ["Y", 0.3625, 0.2876, 0.8069], ["O", 0.7235, 0.449, 0.749], ["O", 0.1789, 0.9079, 0.9633], ["O", 0.4041, 0.0344, 0.7084], ["O", 0.1258, 0.1352, 0.8002], ["O", 0.0594, 0.404, 0.7029], ["Y", 0.881, 0.6431, 0.8637], ["O", 0.9365, 0.4968, 0.6483], ["O", 0.8658, 0.8182, 0.84], ["O", 0.1757, 0.2161, 0.7084], ["O", 0.69, 0.3277, 0.9601], ["La", 0.364, 0.8016, 0.8618], ["O", 0.7865, 0.6139, 0.9586], ["O", 0.7127, 0.2353, 0.7112], ["O", 0.5202, 0.2368, 0.7879], ["O", 0.4006, 0.212, 0.9638], ["Y", 0.5789, 0.4444, 0.9297], ["La", 0.7228, 0.4517, 0.6811], ["O", 0.0212, 0.9037, 0.7089], ["Y", 0.8794, 0.4706, 0.9317], ["O", 0.3209, 0.0784, 0.8338], ["Y", 0.3415, 0.8399, 0.7389], ["Y", 0.735, 0.4398, 0.7967], ["O", 0.6939, 0.6155, 0.8954], ["O", 0.149, 0.978, 0.9051], ["O", 0.1487, 0.8025, 0.6502], ["Y", 0.7318, 0.7603, 0.8007], ["Y", 0.3903, 0.6112, 0.7967], ["O", 0.9659, 0.6744, 0.9094], ["Y", 0.8387, 0.8679, 0.6829], ["La", 0.9189, 0.1462, 0.9245], ["O", 0.7604, 0.9953, 0.8004], ["Y", 0.0896, 0.5918, 0.8034], ["O", 0.5447, 0.7185, 0.833], ["Y", 0.4928, 0.6759, 0.6786], ["La", 0.6197, 0.0566, 0.6784], ["O", 0.9134, 0.1897, 0.8516], ["Y", 0.8516, 0.7996, 0.9278], ["Y", 0.537, 0.8493, 0.9314], ["O", 0.3181, 0.1425, 0.6517], ["O", 0.3426, 0.6873, 0.9566], ["Y", 0.207, 0.9608, 0.6822], ["O", 0.984, 0.0005, 0.9577], ["O", 0.1017, 0.7255, 0.8456], ["O", 0.184, 0.3359, 0.6503], ["O", 0.8651, 0.8641, 0.7615], ["O", 0.8262, 0.0285, 0.7067], ["O", 0.701, 0.0995, 0.9116], ["Y", 0.7415, 0.9413, 0.8575], ["O", 0.3229, 0.6651, 0.6524], ["O", 0.9232, 0.5423, 0.7077], ["Y", 0.2272, 0.4879, 0.9313], ["O", 0.8994, 0.3773, 0.7867], ["O", 0.3907, 0.5121, 0.71], ["O", 0.9765, 0.3744, 0.902], ["O", 0.7974, 0.4373, 0.8438], ["Y", 0.1278, 0.3695, 0.8648], ["Y", 0.5409, 0.1452, 0.9293], ["O", 0.048, 0.504, 0.9604], ["O", 0.1558, 0.3018, 0.9596], ["O", 0.5329, 0.0015, 0.9626], ["O", 0.5191, 0.5067, 0.6517], ["O", 0.3416, 0.3662, 0.851], ["O", 0.5207, 0.845, 0.7101], ["O", 0.9977, 0.2338, 0.7543], ["O", 0.3346, 0.7793, 0.8091], ["O", 0.85, 0.9517, 0.8987], ["O", 0.1855, 0.905, 0.7659], ["La", 0.9637, 0.7171, 0.74], ["O", 0.5959, 0.5286, 0.7989], ["Y", 0.1813, 0.8193, 0.9235], ["Y", 0.4939, 0.5831, 0.8756], ["Y", 0.5605, 0.5291, 0.7416], ["O", 0.4342, 0.516, 0.9235], ["O", 0.5605, 0.7214, 0.7652], ["O", 0.1485, 0.241, 0.9008], ["Y", 0.2728, 0.1575, 0.8747], ["La", 0.075, 0.0666, 0.7475], ["La", 0.1004, 0.9047, 0.813], ["O", 0.6911, 0.8273, 0.9578], ["O", 0.5495, 0.0165, 0.7588], ["O", 0.703, 0.6639, 0.7043]]}, "structure_after_r2scan": {"lattice_angstrom": [[9.567, 5.524, 0.0], [-9.567, 5.524, 0.0], [0.0, 0.0, 45.979]], "sites_fractional": [["Ga", 0.9869, 0.4946, 0.6109], ["Ga", 0.1615, 0.8247, 0.6114], ["Ga", 0.9997, 0.0024, 0.6128], ["Ga", 0.1676, 0.3334, 0.611], ["Ga", 0.3252, 0.6605, 0.6125], ["Ga", 0.3279, 0.1629, 0.6125], ["Ga", 0.4987, 0.4977, 0.6119], ["Ga", 0.668, 0.8368, 0.6119], ["Ga", 0.4961, 0.9975, 0.6018], ["Ga", 0.6551, 0.3198, 0.6121], ["Ga", 0.831, 0.663, 0.6025], ["Ga", 0.8331, 0.1651, 0.6111], ["N", 0.1602, 0.6596, 0.5964], ["N", 0.3273, 0.9956, 0.5964], ["N", 0.1643, 0.1643, 0.5965], ["N", 0.3346, 0.5009, 0.5968], ["N", 0.4959, 0.8285, 0.597], ["N", 0.4944, 0.329, 0.597], ["N", 0.6644, 0.6677, 0.5968], ["N", 0.8328, 0.9986, 0.5965], ["N", 0.666, 0.1627, 0.5951], ["N", 0.8192, 0.4903, 0.5951], ["N", 0.9986, 0.833, 0.5967], ["N", 0.9983, 0.3331, 0.5969], ["Ga", 0.1661, 0.6653, 0.5545], ["Ga", 0.3304, 0.0002, 0.5535], ["Ga", 0.1664, 0.1668, 0.5546], ["Ga", 0.3331, 0.4997, 0.5547], ["Ga", 0.4992, 0.8301, 0.5537], ["Ga", 0.4991, 0.3328, 0.5549], ["Ga", 0.6641, 0.6664, 0.5536], ["Ga", 0.834, 0.0002, 0.5546], ["Ga", 0.6692, 0.1685, 0.553], ["Ga", 0.8318, 0.4969, 0.553], ["Ga", 0.0018, 0.836, 0.5537], ["Ga", 0.0006, 0.3334, 0.5546], ["N", 0.0, 0.5, 0.5398], ["N", 0.1667, 0.8333, 0.5398], ["N", 0.0, 0.0, 0.5398], ["N", 0.1667, 0.3333, 0.5398], ["N", 0.3333, 0.6667, 0.5398], ["N", 0.3333, 0.1667, 0.5398], ["N", 0.5, 0.5, 0.5398], ["N", 0.6667, 0.8333, 0.5398], ["N", 0.5, 0.0, 0.5398], ["N", 0.6667, 0.3333, 0.5398], ["N", 0.8333, 0.6667, 0.5398], ["N", 0.8333, 0.1667, 0.5398], ["Ga", 0.0, 0.5, 0.4973], ["Ga", 0.1667, 0.8333, 0.4973], ["Ga", 0.0, 0.0, 0.4973], ["Ga", 0.1667, 0.3333, 0.4973], ["Ga", 0.3333, 0.6667, 0.4973], ["Ga", 0.3333, 0.1667, 0.4973], ["Ga", 0.5, 0.5, 0.4973], ["Ga", 0.6667, 0.8333, 0.4973], ["Ga", 0.5, 0.0, 0.4973], ["Ga", 0.6667, 0.3333, 0.4973], ["Ga", 0.8333, 0.6667, 0.4973], ["Ga", 0.8333, 0.1667, 0.4973], ["N", 0.1667, 0.6667, 0.4833], ["N", 0.3333, 1.0, 0.4833], ["N", 0.1667, 0.1667, 0.4833], ["N", 0.3333, 0.5, 0.4833], ["N", 0.5, 0.8333, 0.4833], ["N", 0.5, 0.3333, 0.4833], ["N", 0.6667, 0.6667, 0.4833], ["N", 0.8333, 1.0, 0.4833], ["N", 0.6667, 0.1667, 0.4833], ["N", 0.8333, 0.5, 0.4833], ["N", 0.0, 0.8333, 0.4833], ["N", 1.0, 0.3333, 0.4833], ["Ga", 0.1667, 0.6667, 0.4408], ["Ga", 0.3333, 1.0, 0.4408], ["Ga", 0.1667, 0.1667, 0.4408], ["Ga", 0.3333, 0.5, 0.4408], ["Ga", 0.5, 0.8333, 0.4408], ["Ga", 0.5, 0.3333, 0.4408], ["Ga", 0.6667, 0.6667, 0.4408], ["Ga", 0.8333, 1.0, 0.4408], ["Ga", 0.6667, 0.1667, 0.4408], ["Ga", 0.8333, 0.5, 0.4408], ["Ga", 0.0, 0.8333, 0.4408], ["Ga", 1.0, 0.3333, 0.4408], ["N", 0.0, 0.5, 0.4268], ["N", 0.1667, 0.8333, 0.4268], ["N", 0.0, 0.0, 0.4268], ["N", 0.1667, 0.3333, 0.4268], ["N", 0.3333, 0.6667, 0.4268], ["N", 0.3333, 0.1667, 0.4268], ["N", 0.5, 0.5, 0.4268], ["N", 0.6667, 0.8333, 0.4268], ["N", 0.5, 0.0, 0.4268], ["N", 0.6667, 0.3333, 0.4268], ["N", 0.8333, 0.6667, 0.4268], ["N", 0.8333, 0.1667, 0.4268], ["Ga", 0.0, 0.5, 0.3843], ["Ga", 0.1667, 0.8333, 0.3843], ["Ga", 0.0, 0.0, 0.3843], ["Ga", 0.1667, 0.3333, 0.3843], ["Ga", 0.3333, 0.6667, 0.3843], ["Ga", 0.3333, 0.1667, 0.3843], ["Ga", 0.5, 0.5, 0.3843], ["Ga", 0.6667, 0.8333, 0.3843], ["Ga", 0.5, 0.0, 0.3843], ["Ga", 0.6667, 0.3333, 0.3843], ["Ga", 0.8333, 0.6667, 0.3843], ["Ga", 0.8333, 0.1667, 0.3843], ["N", 0.1667, 0.6667, 0.3704], ["N", 0.3333, 1.0, 0.3704], ["N", 0.1667, 0.1667, 0.3704], ["N", 0.3333, 0.5, 0.3704], ["N", 0.5, 0.8333, 0.3704], ["N", 0.5, 0.3333, 0.3704], ["N", 0.6667, 0.6667, 0.3704], ["N", 0.8333, 1.0, 0.3704], ["N", 0.6667, 0.1667, 0.3704], ["N", 0.8333, 0.5, 0.3704], ["N", 0.0, 0.8333, 0.3704], ["N", 1.0, 0.3333, 0.3704], ["H", 0.3333, 1.0, 0.3482], ["H", 0.1667, 0.1667, 0.3482], ["H", 0.3333, 0.5, 0.3482], ["H", 0.5, 0.8333, 0.3482], ["H", 0.6667, 0.6667, 0.3482], ["H", 0.6667, 0.1667, 0.3482], ["H", 0.8333, 0.5, 0.3482], ["H", 0.0, 0.8333, 0.3482], ["H", 1.0, 0.3333, 0.3482], ["Ga", 0.012, 0.5062, 0.9989], ["Ga", 0.1711, 0.845, 0.9997], ["Ga", 1.0, 0.9967, 0.9973], ["Ga", 0.1668, 0.3266, 0.9987], ["Ga", 0.3371, 0.6756, 0.9966], ["Ga", 0.3486, 0.1712, 0.0012], ["Ga", 0.5011, 0.5015, 0.0073], ["Ga", 0.6704, 0.8334, 0.997], ["Ga", 0.5044, 0.9992, 0.0005], ["Ga", 0.6748, 0.3357, 0.9988], ["Ga", 0.8295, 0.658, 0.9974], ["Ga", 0.8341, 0.1678, 0.0081], ["N", 0.1739, 0.6762, 0.0131], ["N", 0.3417, 0.0034, 0.0153], ["N", 0.1711, 0.1624, 0.013], ["N", 0.3314, 0.5011, 0.0123], ["N", 0.5054, 0.8314, 0.0135], ["N", 0.5122, 0.3409, 0.0157], ["N", 0.6697, 0.6687, 0.0138], ["N", 0.8355, 1.0, 0.0135], ["N", 0.6685, 0.169, 0.0153], ["N", 0.8419, 0.5007, 0.0134], ["N", 0.994, 0.8291, 0.0128], ["N", 0.005, 0.3346, 0.0141], ["Ga", 0.1682, 0.6689, 0.0555], ["Ga", 0.334, 0.9997, 0.0567], ["Ga", 0.1667, 0.1651, 0.0555], ["Ga", 0.3312, 0.5009, 0.0562], ["Ga", 0.5005, 0.8324, 0.0555], ["Ga", 0.5016, 0.3329, 0.0576], ["Ga", 0.6695, 0.6691, 0.0565], ["Ga", 0.8336, 0.9976, 0.0565], ["Ga", 0.6647, 0.1669, 0.0574], ["Ga", 0.8347, 0.5007, 0.0555], ["Ga", 0.9989, 0.8323, 0.0553], ["Ga", 0.0023, 0.3357, 0.057], ["N", 0.0, 0.5, 0.0704], ["N", 0.1667, 0.8333, 0.0704], ["N", 0.0, 0.0, 0.0704], ["N", 0.1667, 0.3333, 0.0704], ["N", 0.3333, 0.6667, 0.0704], ["N", 0.3333, 0.1667, 0.0704], ["N", 0.5, 0.5, 0.0704], ["N", 0.6667, 0.8333, 0.0704], ["N", 0.5, 0.0, 0.0704], ["N", 0.6667, 0.3333, 0.0704], ["N", 0.8333, 0.6667, 0.0704], ["N", 0.8333, 0.1667, 0.0704], ["Ga", 0.0, 0.5, 0.113], ["Ga", 0.1667, 0.8333, 0.113], ["Ga", 0.0, 0.0, 0.113], ["Ga", 0.1667, 0.3333, 0.113], ["Ga", 0.3333, 0.6667, 0.113], ["Ga", 0.3333, 0.1667, 0.113], ["Ga", 0.5, 0.5, 0.113], ["Ga", 0.6667, 0.8333, 0.113], ["Ga", 0.5, 0.0, 0.113], ["Ga", 0.6667, 0.3333, 0.113], ["Ga", 0.8333, 0.6667, 0.113], ["Ga", 0.8333, 0.1667, 0.113], ["N", 0.1667, 0.6667, 0.1269], ["N", 0.3333, 1.0, 0.1269], ["N", 0.1667, 0.1667, 0.1269], ["N", 0.3333, 0.5, 0.1269], ["N", 0.5, 0.8333, 0.1269], ["N", 0.5, 0.3333, 0.1269], ["N", 0.6667, 0.6667, 0.1269], ["N", 0.8333, 1.0, 0.1269], ["N", 0.6667, 0.1667, 0.1269], ["N", 0.8333, 0.5, 0.1269], ["N", 0.0, 0.8333, 0.1269], ["N", 1.0, 0.3333, 0.1269], ["Ga", 0.1667, 0.6667, 0.1695], ["Ga", 0.3333, 1.0, 0.1695], ["Ga", 0.1667, 0.1667, 0.1695], ["Ga", 0.3333, 0.5, 0.1695], ["Ga", 0.5, 0.8333, 0.1695], ["Ga", 0.5, 0.3333, 0.1695], ["Ga", 0.6667, 0.6667, 0.1695], ["Ga", 0.8333, 1.0, 0.1695], ["Ga", 0.6667, 0.1667, 0.1695], ["Ga", 0.8333, 0.5, 0.1695], ["Ga", 0.0, 0.8333, 0.1695], ["Ga", 1.0, 0.3333, 0.1695], ["N", 0.0, 0.5, 0.1834], ["N", 0.1667, 0.8333, 0.1834], ["N", 0.0, 0.0, 0.1834], ["N", 0.1667, 0.3333, 0.1834], ["N", 0.3333, 0.6667, 0.1834], ["N", 0.3333, 0.1667, 0.1834], ["N", 0.5, 0.5, 0.1834], ["N", 0.6667, 0.8333, 0.1834], ["N", 0.5, 0.0, 0.1834], ["N", 0.6667, 0.3333, 0.1834], ["N", 0.8333, 0.6667, 0.1834], ["N", 0.8333, 0.1667, 0.1834], ["Ga", 0.0, 0.5, 0.2259], ["Ga", 0.1667, 0.8333, 0.2259], ["Ga", 0.0, 0.0, 0.2259], ["Ga", 0.1667, 0.3333, 0.2259], ["Ga", 0.3333, 0.6667, 0.2259], ["Ga", 0.3333, 0.1667, 0.2259], ["Ga", 0.5, 0.5, 0.2259], ["Ga", 0.6667, 0.8333, 0.2259], ["Ga", 0.5, 0.0, 0.2259], ["Ga", 0.6667, 0.3333, 0.2259], ["Ga", 0.8333, 0.6667, 0.2259], ["Ga", 0.8333, 0.1667, 0.2259], ["N", 0.1667, 0.6667, 0.2399], ["N", 0.3333, 1.0, 0.2399], ["N", 0.1667, 0.1667, 0.2399], ["N", 0.3333, 0.5, 0.2399], ["N", 0.5, 0.8333, 0.2399], ["N", 0.5, 0.3333, 0.2399], ["N", 0.6667, 0.6667, 0.2399], ["N", 0.8333, 1.0, 0.2399], ["N", 0.6667, 0.1667, 0.2399], ["N", 0.8333, 0.5, 0.2399], ["N", 0.0, 0.8333, 0.2399], ["N", 1.0, 0.3333, 0.2399], ["H", 0.3333, 1.0, 0.2621], ["H", 0.1667, 0.1667, 0.2621], ["H", 0.3333, 0.5, 0.2621], ["H", 0.5, 0.8333, 0.2621], ["H", 0.6667, 0.6667, 0.2621], ["H", 0.6667, 0.1667, 0.2621], ["H", 0.8333, 0.5, 0.2621], ["H", 0.0, 0.8333, 0.2621], ["H", 1.0, 0.3333, 0.2621], ["Y", 0.0047, 0.2132, 0.6789], ["Y", 0.8953, 0.373, 0.7369], ["O", 0.4172, 0.2407, 0.9088], ["O", 0.3913, 0.92, 0.9072], ["O", 0.6068, 0.0519, 0.8506], ["O", 0.2754, 0.5813, 0.8841], ["Y", 0.2066, 0.4218, 0.7372], ["O", 0.556, 0.8041, 0.8861], ["O", 0.6949, 0.3563, 0.9036], ["O", 0.9268, 0.6639, 0.7932], ["La", 0.5025, 0.0344, 0.8069], ["O", 0.1776, 0.7727, 0.709], ["O", 0.8252, 0.1588, 0.6503], ["Y", 0.9568, 0.2164, 0.8018], ["O", 0.1556, 0.4512, 0.8193], ["Y", 0.2093, 0.1403, 0.9399], ["O", 0.6252, 0.2661, 0.65], ["O", 0.9977, 0.0038, 0.6524], ["O", 0.2095, 0.6045, 0.7612], ["Y", 0.1119, 0.607, 0.6773], ["Y", 0.352, 0.3282, 0.6781], ["O", 0.5075, 0.35, 0.7106], ["Y", 0.7661, 0.2609, 0.8706], ["Y", 0.5366, 0.2084, 0.7387], ["Y", 0.6919, 0.9368, 0.7481], ["O", 0.6631, 0.842, 0.6517], ["O", 0.3479, 0.4144, 0.7699], ["Y", 0.3615, 0.2919, 0.8067], ["O", 0.7238, 0.4532, 0.7487], ["O", 0.1796, 0.9095, 0.9629], ["O", 0.4047, 0.0386, 0.7085], ["O", 0.1251, 0.1407, 0.8001], ["O", 0.0592, 0.4071, 0.7029], ["Y", 0.8802, 0.6472, 0.8635], ["O", 0.9376, 0.5032, 0.6481], ["O", 0.8651, 0.8213, 0.8398], ["O", 0.1752, 0.2187, 0.7085], ["O", 0.6918, 0.3294, 0.9598], ["La", 0.3641, 0.8057, 0.8615], ["O", 0.786, 0.6155, 0.9584], ["O", 0.7135, 0.2405, 0.7112], ["O", 0.519, 0.2415, 0.7875], ["O", 0.4011, 0.2165, 0.9636], ["Y", 0.5791, 0.4481, 0.9288], ["La", 0.7211, 0.4537, 0.6821], ["O", 0.0197, 0.9068, 0.7088], ["Y", 0.8797, 0.4739, 0.9311], ["O", 0.3204, 0.0838, 0.8337], ["Y", 0.3413, 0.8438, 0.7392], ["Y", 0.7347, 0.444, 0.7967], ["O", 0.6938, 0.6201, 0.8952], ["O", 0.1517, 0.9839, 0.9046], ["O", 0.1538, 0.808, 0.6503], ["Y", 0.7303, 0.763, 0.8006], ["Y", 0.3886, 0.6154, 0.7967], ["O", 0.9651, 0.6787, 0.9092], ["Y", 0.8366, 0.8702, 0.6834], ["La", 0.9197, 0.149, 0.9236], ["O", 0.7613, 0.9999, 0.7999], ["Y", 0.0886, 0.596, 0.8039], ["O", 0.5444, 0.7232, 0.8326], ["Y", 0.4928, 0.6785, 0.6791], ["La", 0.6206, 0.0603, 0.6793], ["O", 0.9152, 0.1936, 0.8515], ["Y", 0.85, 0.8017, 0.9275], ["Y", 0.5373, 0.8527, 0.9308], ["O", 0.3164, 0.145, 0.6518], ["O", 0.3446, 0.6893, 0.9566], ["Y", 0.2072, 0.9645, 0.6828], ["O", 0.985, 0.003, 0.9574], ["O", 0.1002, 0.7292, 0.8458], ["O", 0.1812, 0.3349, 0.6503], ["O", 0.8606, 0.8648, 0.761], ["O", 0.8255, 0.0315, 0.7069], ["O", 0.7021, 0.1041, 0.911], ["Y", 0.7417, 0.9459, 0.8569], ["O", 0.3212, 0.663, 0.6523], ["O", 0.9244, 0.5467, 0.7075], ["Y", 0.2276, 0.4914, 0.9308], ["O", 0.899, 0.3819, 0.7866], ["O", 0.3892, 0.5143, 0.71], ["O", 0.9784, 0.3792, 0.9017], ["O", 0.8012, 0.4429, 0.8433], ["Y", 0.1294, 0.374, 0.8645], ["Y", 0.5423, 0.1484, 0.9288], ["O", 0.0476, 0.5072, 0.9601], ["O", 0.1568, 0.3056, 0.9593], ["O", 0.5363, 0.0055, 0.9623], ["O", 0.5185, 0.5082, 0.6516], ["O", 0.3417, 0.371, 0.8507], ["O", 0.5207, 0.8479, 0.71], ["O", 0.9951, 0.2373, 0.7541], ["O", 0.3326, 0.7834, 0.8087], ["O", 0.8491, 0.9532, 0.8984], ["O", 0.1848, 0.9104, 0.7659], ["La", 0.9629, 0.7206, 0.7405], ["O", 0.5945, 0.5318, 0.7986], ["Y", 0.1806, 0.8237, 0.9227], ["Y", 0.4939, 0.5878, 0.8751], ["Y", 0.5595, 0.5325, 0.7418], ["O", 0.4339, 0.5191, 0.9228], ["O", 0.5582, 0.7249, 0.7651], ["O", 0.1513, 0.2466, 0.9005], ["Y", 0.2755, 0.1638, 0.8745], ["La", 0.0715, 0.0695, 0.7478], ["La", 0.1002, 0.9097, 0.8132], ["O", 0.6897, 0.8284, 0.9576], ["O", 0.5492, 0.0207, 0.7587], ["O", 0.6991, 0.6654, 0.7038]]}, "definitions": "The barrier for holes is the channel's valence edge less the insulator's, and that for electrons is the insulator's conduction edge less the channel's. By our own rule, the glass's valence edge passes over one filled level for every 20 anions, which in oxides usually puts it 0.2 to 0.7 eV under the highest, and with nitrogen can put it further. Its conduction edge passes over up to as many empty levels that are spread over fewer than ten atoms.", "run_times": ["r²SCAN and HSE06 on the channel's crystal (4 atoms): 11 s on 16 vCPUs (Intel Xeon).", "melt, quench and vibrations of the glass with PET-MAD, 6 runs (100 atoms): 1,432 to 2,539 s each on 4 vCPUs (AMD EPYC).", "r²SCAN relaxation of the glass in the DFT code, 6 runs (100 atoms): 116 to 353 s each on 16 vCPUs (AMD EPYC, Intel Xeon).", "levels of the glass in the DFT code, once with HSE06 and twice with dielectric-dependent PBE0, 6 runs (100 atoms): 245 to 661 s each on 16 vCPUs (AMD EPYC, Intel Xeon).", "melt and quench of the insulator on the channel with PET-MAD, 10 runs (277 atoms): 1,016 to 1,407 s each on 16 vCPUs (AMD EPYC, Intel Xeon).", "r²SCAN relaxation of the stack in the DFT code, 10 runs (367 atoms): 399 to 888 s each on 16 vCPUs (AMD EPYC, Intel Xeon)."]}